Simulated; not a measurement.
{"formula": "Mg6In5Bi", "space_group": "Cmmm", "property": "relaxed structure and formation energy", "method": {"name": "r²SCAN", "program": "dft", "known_error": "On alloys and other crystals with few anions or none in our tests, it missed measured formation enthalpies by 0.05 eV per atom and volumes by 1.5% on average. Its competing phases and elements may have used any of our builds. Put on one zero, their energies agreed within 0.13 meV per atom in nine of ten, but about one magnetic run in fifty ended in another state."}, "notes": ["The values with spin–orbit coupling rest on a further run, with no atom moved. All the others leave it out.", "The hull is built from a list of measured and predicted phases of these elements, in the same method. Most of those were relaxed by a learned potential and then loosely by DFT, which in a few left the potential's cell as it was.", "Without spin–orbit coupling, which lowers free atoms of Tl, Pb, Bi and Po, the cohesive energy is too high.", "The states at the Fermi level are averaged over about 0.1 eV.", "A label such as Mg1 counts that element's sites, in the structure's order.", "The formation energy is relative to hcp Mg, tetragonal In and rhombohedral Bi.", "Our list of phases has no other structure of this formula, so none was compared."], "values": {"formation_energy_eV_per_atom": -0.118, "energy_above_hull_meV_per_atom": 53, "cohesive_energy_eV_per_atom": 2.16, "band_gap_eV": 0.0, "states_at_fermi_level_per_eV_per_atom": 0.38, "unenhanced_sommerfeld_coefficient_mJ_per_K2_per_mol_of_atoms": 0.9, "density_g_per_cm3": 5.48, "volume_Å3_per_atom": 23.46, "magnetic_order": "none", "formation_energy_with_spin_orbit_eV_per_atom": -0.114, "band_gap_with_spin_orbit_eV": 0.0, "states_at_fermi_level_with_spin_orbit_per_eV_per_atom": 0.38, "dimensions_of_bonding": 3, "is_polar": false, "nearest_neighbours_Å": {"Mg–In": 3.13, "Mg–Bi": 3.22}, "neighbours": {"Mg1": "6 In (2 at 3.13, 2 at 3.14 and 2 at 3.29 Å), 2 Bi at 3.22 Å and 4 Mg at 3.30 Å [cuboctahedron]", "Mg2": "7 In at 3.14 to 3.22 Å, 1 Bi at 3.24 Å and 4 Mg (2 at 3.26 and 2 at 3.30 Å) [cuboctahedron]", "In1": "8 Mg (4 at 3.14 and 4 at 3.16 Å) and 4 In at 3.28 Å [cuboctahedron]", "In2": "8 Mg (2 at 3.13 and 6 at 3.14 Å) and 4 In (2 at 3.28 and 2 at 3.31 Å) [cuboctahedron]", "In3": "8 Mg (2 at 3.15, 4 at 3.22 and 2 at 3.29 Å), 2 In at 3.16 Å and 2 Bi at 3.35 Å [cuboctahedron]", "Bi": "8 Mg (4 at 3.22 and 4 at 3.24 Å) and 4 In at 3.35 Å [cuboctahedron]"}, "lowest_mixture_of_other_formulas": [{"formula": "MgIn", "space_group": "P4/mmm", "share_of_atoms": 0.5, "formation_energy_eV_per_atom": -0.136, "structure_is_from": "the Materials Project"}, {"formula": "Mg3In4", "space_group": "Cmmm", "share_of_atoms": 0.292, "formation_energy_eV_per_atom": -0.123, "structure_is_by_analogy": true}, {"formula": "Mg3Bi2", "space_group": "Ia-3", "share_of_atoms": 0.208, "formation_energy_eV_per_atom": -0.324, "structure_is_from": "the Materials Project"}], "energy_above_that_mixture_meV_per_atom": 53}, "structure": {"cell": {"a": 4.64, "b": 13.969, "c": 8.685}, "sites": [["Mg", "4k", 0, 0, 0.2436], ["Mg", "8n", 0, 0.3319, 0.2427], ["In", "2b", 0.5, 0, 0], ["In", "4i", 0, 0.1656, 0], ["In", "4j", 0, 0.1733, 0.5], ["Bi", "2c", 0.5, 0, 0.5]], "relaxed_in": "r²SCAN", "before_relaxation": {"source": "a calculated one from the Alexandria database", "space_group": "C2/m", "cell": {"a": 4.731, "b": 14.391, "c": 8.538, "beta": 91.66}, "sites": [["Mg", "4i", 0.4989, 0, 0.2457], ["Mg", "8j", 0.0022, 0.1689, 0.2424], ["In", "2a", 0, 0, 0], ["In", "4g", 0, 0.3366, 0], ["In", "4h", 0, 0.3267, 0.5], ["Bi", "2c", 0, 0, 0.5]]}}, "notes_on_the_results": {"notes": ["DFT reaches this structure both by itself and after a learned potential has taken the relaxation's first steps. No distortion of lower symmetry was looked for, except any that an order of spins or orbitals brings, so the crystal may be unstable against one.", "The crystal's relaxation began in space group C2/m with 12 atoms in the primitive cell, and ended within 0.03 Å of the higher symmetry of space group Cmmm.", "The relaxed crystal is itself among the listed phases, one from Alexandria.", "No moments survive from a start with parallel spins."]}, "run_times": {"relaxation_and_ground_state": ["The learned potential PET-MAD, first guess at the structure, which DFT may not use (12 atoms): 9 s on 4 vCPUs (AMD EPYC).", "r²SCAN single point, 4 runs (12 atoms): from 15 s (120 k-points, light settings) to 37 s (45 k-points, spin-polarised) on 4 vCPUs (Intel Xeon), summing to 1.9 min.", "r²SCAN single point (12 atoms, 324 k-points): 14 s on 16 vCPUs (Intel Xeon).", "r²SCAN relaxation, 4 runs (12 atoms): from 9 s (324 k-points, 4 steps) to 17 s (144 k-points, 5 steps) on 16 vCPUs, summing to 49 s.", "r²SCAN single point with band energies (12 atoms, 144 k-points, bands at 166 k-points): 15 s on 16 vCPUs (Intel Xeon).", "r²SCAN single point with density of states (12 atoms, 96 k-points, 768-point k-mesh for the density of states): 18 s on 16 vCPUs (Intel Xeon).", "r²SCAN+SOC single point with density of states (12 atoms, 96 k-points, 768-point k-mesh for the density of states): 70 s on 16 vCPUs (Intel Xeon).", "Together these used 52 vCPU-minutes."]}}